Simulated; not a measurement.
{"formula": "BaSr3Sn2", "space_group": "Pmc2_1", "property": "electronic permittivity and Born charges", "method": {"name": "HSE06 perturbation theory, with the ions held, on the structure from r²SCAN", "program": "dft", "known_error": "In our tests of HSE06 on 19 crystals without moments, the electronic permittivity was typically 2% from the measured one, and at worst 35% too low."}, "notes": ["The structure's stability wasn't tested in HSE06.", "The values leave out spin–orbit coupling."], "caution": "Some of these results are doubtful; see the notes after them.", "values": {"electronic_permittivity": null, "refractive_index": null, "principal_refractive_indices": null, "birefringence": null, "reflectance_below_the_gap": null, "electronic_polarisability_Å3_per_formula_unit": null, "electronic_permittivity_tensor": null, "born_charges_e": null}, "structure": {"cell": {"a": 5.43, "b": 10.134, "c": 8.721}, "sites": [["Ba", "2a", 0, 0.07, 0], ["Sr", "2a", 0, 0.3279, 0.3704], ["Sr", "2b", 0.5, 0.178, 0.6709], ["Sr", "2b", 0.5, 0.4281, 0.0436], ["Sn", "2a", 0, 0.358, 0.7614], ["Sn", "2b", 0.5, 0.147, 0.2781]], "relaxed_in": "r²SCAN", "starting_structure": "a calculated one from the Alexandria database"}, "ground_state": {"method": "r²SCAN", "program": "dft", "energy_above_hull_meV_per_atom": 4, "magnetic_order": "none"}, "notes_on_the_results": {"notes": ["The numbers that follow are only as calculated, and are too unsure to count as results. The response to a field didn't converge with the k-points of our usual mesh, and no finer one was run.", "Electronic permittivity ε∞, with the ions held: 11.87 along a, 12.29 along b and 13.53 along c, with a mean of 12.56. Well below the gap and above the vibrations, the mean gives a refractive index of 3.544, and the birefringence is 0.233.", "Born charges in e, as means over directions: Ba +2.31 (principal values +2.02, +2.33 and +2.57), Sr1 +1.62 (principal values +1.47, +1.62 and +1.78), Sr2 +1.68, Sr3 +2.30 (principal values +2.12, +2.27 and +2.52), Sn1 −3.89, Sn2 −4.02.", "Where the gap without exact exchange is narrow or closed, as it is here, HSE06's electronic permittivity can be far off.", "The remaining notes are on the crystal's structure and ground state.", "In r²SCAN, a gap as narrow as this crystal's is often half the real one, or less."]}, "run_times": {"this_property": ["HSE06 single point (12 atoms, 24 k-points): 47 s on 16 vCPUs (Intel Xeon).", "HSE06 DFPT permittivity and Born charges with their ground state (12 atoms, 24 k-points): 39 min on 32 vCPUs (Intel Xeon).", "Together these used 21 vCPU-hours."]}}